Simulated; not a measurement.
{"formula": "Sc8Se", "space_group": "P-62m", "property": "surface energy and work function", "of": {"face": "(1 1 -2 0)", "terminations": ["2 Sc, with Sc at 0.54 Å beneath it as cut", "Sc, with Sc2Se at 0.88 Å beneath it as cut"]}, "method": {"name": "r²SCAN on a slab", "program": "dft", "known_error": "In our r²SCAN tests, work functions were 0.2 eV too low on average and up to 0.7 (37 faces of 16 crystals), and five elements' mean surface energies within 21% of measurement; compounds' are untested."}, "notes": ["The surface stress is rough: in our test on one face of a metal, it went from 0.8 to 1.9 N/m with the mesh and the thickness.", "The cut breaks 27.7 Sc–Sc (3.10 to 3.38 Å) and 9.9 Sc–Se (2.80 to 3.28 Å) bonds per nm², for the two new faces together.", "The slab's two sides differ, so its energy and stress are their means, and any pair of numbers is in the order of the terminations.", "The slab is bare and stoichiometric. A learned potential (PET-OMat) chose its cut and starting positions, from which r²SCAN relaxed it, with its middle held. A reconstruction may have been missed, and no other thickness was tried."], "structure": {"cell": {"a": 8.313, "c": 3.511}, "sites": [["Sc", "2c", "1/3", "2/3", 0], ["Sc", "3f", 0.2629, 0, 0], ["Sc", "3g", 0.6053, 0, 0.5], ["Se", "1b", 0, 0, 0.5]], "relaxed_in": "r²SCAN", "starting_structure": "a guess, made by putting other elements into another crystal's structure, and relaxing or resizing it with learned potentials", "slab": {"atoms": 27, "thickness_A": 12.5, "surface_cell": {"a": 3.51, "b": 14.4, "gamma": 90.0}}}, "values": {"mean_surface_energy_J_per_m2": 1.25, "work_function_eV": [3.39, 3.46], "mean_tensile_surface_stress_averaged_over_directions_N_per_m": 0.7, "outer_atoms_move_out_from_slab_middle_A": [{"Sc": -0.05}, {"Sc": -0.09}]}, "ground_state": {"method": "r²SCAN", "program": "dft", "energy_above_hull_meV_per_atom": 12, "magnetic_order": "none"}, "notes_on_the_results": {"notes": ["Another cut of this face gives 1.28 J/m², as the mean of its two sides."]}, "run_times": {"this_property": ["The learned potential PET-OMat, first guess at the structure, which DFT may not use (9 atoms): 8 s on 4 vCPUs (AMD EPYC).", "The learned potential PET-OMat, screening and relaxations of candidate slabs, 3 runs (at most 112 atoms): from 27 s (1 face) to 2.8 min (8 faces) on 16 vCPUs (AMD EPYC), summing to 4.3 min.", "r²SCAN relaxation in a fixed cell, 5 runs (cell with vacuum): from 32 s (27 atoms, 25 k-points, 5 steps) to 6.1 min (54 atoms, 22 k-points, 5 steps) on 16 vCPUs (AMD EPYC), summing to 9.9 min.", "r²SCAN single point, 7 runs: from 29 s (27 atoms, 49 k-points, cell with vacuum) to 3.5 min (54 atoms, 32 k-points, cell with vacuum) on 16 vCPUs (AMD EPYC), summing to 9.8 min.", "r²SCAN single point, 3 runs (9 atoms): from 33 s (931 k-points) to 1.9 min (1,120 k-points) on 4 vCPUs (AMD EPYC), summing to 3.6 min.", "Together these used 6.6 vCPU-hours.", "These runs were for 5 cuts of its faces together."]}}